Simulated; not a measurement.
{"formula": "Li2IrO3", "space_group": "P-1", "property": "relaxed structure and ground state", "method": {"name": "MS2", "program": "VASP 6.6.1", "in_general": "The crystal is relaxed with density functional theory in VASP, a plane-wave PAW code, using MS2, a meta-GGA functional, with spin. DFT starts from a learned potential's guess (PET-MAD or PET-OMat) where that lies near the starting structure, and from the starting structure too where the guess goes far. A few collinear magnetic orders are tried wherever a moment survives, and the relaxation keeps the starting symmetry unless such an order lowers it. All this is at 0 K, for perfectly ordered crystals, without zero-point energy, spin–orbit coupling, a Hubbard U or long-range dispersion forces. VASP gives the energies, forces and stresses, and our own optimiser moves the atoms and the cell, with the stress corrected for the finite cutoff. In our tests, runs on one structure settled in states up to 0.17 eV per atom apart, and volumes were up to 8% too small."}, "structure": {"cell": {"a": 4.938, "b": 4.949, "c": 5.053, "alpha": 81.3, "beta": 71.88, "gamma": 64.5}, "sites": [["Li", "1a", 0, 0, 0], ["Li", "1f", 0.5, 0, 0.5], ["Li", "2i", 0.1517, 0.6822, 0.5024], ["Ir", "2i", 0.3467, 0.3463, 0.998], ["O", "2i", 0.0728, 0.3467, 0.7781], ["O", "2i", 0.2688, 0.0048, 0.222], ["O", "2i", 0.4078, 0.6808, 0.7387]], "relaxed_in": "MS2", "starting_structure": "a calculated one from the Open Quantum Materials Database", "before_relaxation": {"space_group": "C2/m", "cell": {"a": 5.083, "b": 8.891, "c": 5.096, "beta": 109.39}, "sites": [["Li", "2a", 0, 0, 0], ["Li", "2d", 0, 0.5, 0.5], ["Li", "4g", 0, 0.3411, 0], ["Ir", "4h", 0, 0.1682, 0.5], ["O", "4i", 0.2366, 0, 0.7368], ["O", "8j", 0.2483, 0.1704, 0.2579]]}}, "values": {"volume_Å3_per_atom": 8.82, "density_g_per_cm3": 7.97, "formation_energy_eV_per_atom": -1.44, "band_gap_eV": 0.57, "least_direct_gap_eV": 0.59, "magnetic_order": "none"}, "notes_on_the_results": {"notes": ["Relaxed Li₂IrO₃: space group P-1, 12 atoms in the primitive cell, 8.82 Å³ per atom, 7.97 g/cm³", "The crystal began in space group C2/m with 12 atoms in the primitive cell, and lost some of that symmetry.", "Neighbours: Li1 has 6 O (2 at 2.00, 2 at 2.01 and 2 at 2.13 Å) [LiO₆ octahedron]. Li2 has 6 O (2 at 1.96, 2 at 2.06 and 2 at 2.27 Å) [LiO₆ octahedron, uneven bonds, angles 85 to 95°]. Li3 has 6 O at 1.99 to 2.26 Å [LiO₆ octahedron, uneven bonds, angles 85 to 97°]. Ir has 6 O at 2.00 to 2.07 Å and 1 Ir at 2.57 Å [IrO₆ octahedron, angles 81 to 101°]. O1 has 2 Ir at 2.00 and 2.06 Å and 4 Li at 2.01 to 2.27 Å. O2 and O3 have 4 Li at 1.96 to 2.26 Å and 2 Ir at 2.00 to 2.07 Å. The shortest Li–Li distance is 2.78 Å and Li–Ir 2.89 Å.", "Formation energy: −1.440 eV per atom, from bcc Li (space group Im-3m), fcc Ir (space group Fm-3m) and O₂ molecules.", "Magnetism: no moments. This structure was reached by a start whose moments died as it relaxed, and no other start with spin was tried on it.", "This is the lowest state found from 14 collinear starts. On the structure relaxed from parallel spins, rougher runs with fewer k-points give the states these energies in meV per Ir, by the share of Ir–Ir pairs that are opposed: parallel (0.5 μB on Ir), 0; none at 2.85 Å, all at 3.04 Å and all at 5.10 Å (0.5 μB on Ir), +0.3; none at 2.85 Å, none at 3.04 Å and half at 5.10 Å (0.5 μB on Ir), +0.7; none at 2.85 Å, all at 3.04 Å and half at 5.10 Å (0.5 μB on Ir), +3.0. With each relaxed and with the full k-points, this state lies 155 meV per Ir below parallel spins. Parallel spins relaxed to another structure, so that difference includes the change of structure. The list leaves out further states, from +26 up.", "Band gap (MS2): 0.57 eV, indirect, from a point near k = (−0.22, 0.2, 0.32) to the zone-boundary point k = (0, 0.5, 0.5). The least direct gap is 0.59 eV, at the zone-boundary point k = (0, 0.5, 0.5). Here k is in the reciprocal axes of the conventional cell."]}, "run_times": {"this_calculation": ["VASP, MS2 single point, 8 runs (12 atoms, light settings): from 2.3 min (135 k-points) to 11 min (192 k-points, spin-polarised) on 4 vCPUs (AMD EPYC), summing to 55 min.", "VASP, MS2 single point, 16 runs: from 2.7 min (12 atoms, 210 k-points) to 37 min (48 atoms, 48 k-points, spin-polarised, light settings) on 16 vCPUs, summing to 2.7 h.", "VASP, MS2 single point, 3 runs (24 atoms, 240 k-points, spin-polarised): 28 to 46 min each on 32 vCPUs (AMD EPYC), summing to 1.7 h.", "The learned potential PET-OMat, finite-difference Hessian to precondition DFT's relaxation, 8 runs: from 7 s (12 atoms) to 11 s (24 atoms) on 4 vCPUs, summing to 75 s.", "VASP, MS2 relaxation, 3 runs (12 atoms, 192 k-points): from 6.1 min to 17 min (both of those: 5 steps) on 16 vCPUs, summing to 34 min.", "VASP, MS2 relaxation, 12 runs (24 atoms, spin-polarised): from 54 min to 2.2 h (both of those: 108 k-points, 12 steps) on 32 vCPUs, summing to 17 h.", "VASP, MS2 single point with band energies (12 atoms, 210 k-points, bands at 629 k-points): 10 min on 16 vCPUs (AMD EPYC).", "Together these used 668 vCPU-hours."]}}